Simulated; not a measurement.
{"title": "The residual resistivity of Ta (bcc) with Mg on sites of Ta, 3.0 for each 100 of all its sites", "composition, at.%": {"Ta": 97.0, "Mg": 3.0}, "the perfect crystal": "Ta (bcc), Im-3m (229)", "series": ["The residual resistivity of Ta (bcc) with Mg on sites of Ta", "The residual resistivity of Ta (bcc) with defects, about 3 for each 100 of all the crystal's sites", "The residual resistivity of metals with Mg on sites of the host, about 3 for each 100 of all the crystal's sites"], "method": "The Kubo–Greenwood formula, summed by our own script on the levels and velocities of plane-wave PAW DFT in VASP 6.6.1, in r²SCAN, PBEsol and LDA, all on structures that PBEsol relaxed at 400 eV on 2×2×2 k-points. Each method has one self-consistent run on each cell, on 8 other inequivalent k-points, at 400 eV, with a Gaussian smearing of 0.1 eV and the PBE PAW datasets Mg and Ta. The runs have no spin, and no moments were tried. A periodic cell conducts perfectly by itself, so each one's conductivity, as a mean over directions, was summed with an added scattering rate η of 0.1 to 0.5 eV (a Lorentzian's half width), and fitted to 1/(ρ + aη) + cη. The result is the cells' mean ρ, and the extrapolation is our own. The atoms are at rest, so it leaves out phonons, as well as grain boundaries, surfaces, spin–orbit coupling and localisation beyond the cell.", "structures found by": "Three supercells of different shapes each had 200 Ta sites. In each, 6 random Ta atoms were replaced by Mg. Each cell was shaken and relaxed on the learned potential PET-MAD, and PBEsol then relaxed its atoms and its cell. The disorder is frozen in, and wasn't annealed. We didn't calculate whether the crystal would hold so much, or would hold it in this form, so a real film may instead have other defects, clusters or a second phase.", "our tests": "We compared about 680 of our results with about 3 defects for each 100 sites, in PBEsol, with the dilute limit by another method and program, which they needn't match exactly. In hosts with ample carriers, about 530 defects with no spin gave a median of 0.99 times that limit, with four fifths between 0.78 and 1.22 times, and all between 0.3 and 2.5. Another 70 weak scatterers, whose limit is under 5 µΩ·cm, gave 0.8 to 2.3 times, and 34 that were run with spin 0.2 to 1.9. In semimetals and other hosts with few carriers, 46 gave 0.1 to 3.3 times. That leaves out the cases that we call unresolved and ten whose guests lay in another place, and no larger amount was compared. The functionals share these errors, so their spread is no bound on them.", "lab check": "This method narrowly passed its lab check on crystals. r²SCAN (or PBEsol, for three with moments) was off by a factor of 1.32 on average, where our limit for passing is 1.35, against the measured residual resistivities of 21 crystals with 2 to 26% of vacancies or solutes. It gave 0.6 to 1.3 times the measured value, but 3.5 times for one nitride whose perfect crystal is unstable. It put in the right order all ten pairs that differ only in amount, and whose measured values differ by over 20%. None had interstitials or exchanged atoms, and none was of NiAl, TiN, Ru, Mo, Rh or Ir.", "results": {"r²SCAN": {"the residual resistivity, in µΩ·cm": 15.7, "the same from each cell alone, µΩ·cm": [15.6, 16.8, 14.8], "the same from η of 0.2 to 0.6 eV, µΩ·cm": 16.4, "the same for the perfect crystal, which should give zero, µΩ·cm": 0.0, "states at the Fermi level, per eV and atom": 1.1, "the perfect crystal's states there": 1.2}, "PBEsol": {"the residual resistivity, in µΩ·cm": 15.9, "the same from each cell alone, µΩ·cm": [16.3, 17.1, 14.2], "the same from η of 0.2 to 0.6 eV, µΩ·cm": 16.5, "the same for the perfect crystal, which should give zero, µΩ·cm": 0.0, "states at the Fermi level, per eV and atom": 1.2, "the perfect crystal's states there": 1.3}, "LDA": {"the residual resistivity, in µΩ·cm": 16.1, "the same from each cell alone, µΩ·cm": [16.9, 17.4, 14.0], "the same from η of 0.2 to 0.6 eV, µΩ·cm": 16.7, "the same for the perfect crystal, which should give zero, µΩ·cm": 0.0, "states at the Fermi level, per eV and atom": 1.2, "the perfect crystal's states there": 1.3}}, "the methods' range, as % of their mean": 3, "the resistivity over the number of defects for each 100 of all the sites, µΩ·cm": {"r²SCAN": 5.2, "PBEsol": 5.3, "LDA": 5.4}, "each element's rough share of the states at the Fermi level within the atoms' spheres, in r²SCAN, %": {"Ta": 100, "Mg": 0}, "the relaxed cells, in PBEsol": {"density, g/cm³": 16.6, "the perfect crystal's density, g/cm³": 17.1, "swelling over the perfect crystal with as many sites, % by volume (unsure by 0.5 points or more)": 0.3, "the largest principal strain of any cell against the perfect crystal, at equal volumes, % (unsure by up to 2 points)": 0.2, "rms move of the atoms from their sites, Å": 0.03, "shortest and typical distance from an atom of the first element to the nearest of the second, Å": {"Mg–Mg": [2.83, 4.72], "Mg–Ta": [2.87, 2.89], "Ta–Ta": [2.75, 2.81]}}, "the first cell": {"vectors, Å": [[-3.278, -6.558, -13.104], [3.276, -13.102, 6.545], [-14.744, -1.638, 4.911]], "atoms, Å": [["Mg", -8.19, -11.47, -4.92], ["Mg", -9.83, -16.38, 0.0], ["Mg", -4.92, -11.47, 1.63], ["Mg", -13.1, -6.54, 3.26], ["Mg", -9.83, -3.28, 3.28], ["Mg", -8.19, -1.64, 1.65], ["Ta", -9.87, -19.61, -3.24], ["Ta", -8.2, -18.03, -4.89], ["Ta", -6.57, -16.39, -6.55], ["Ta", -6.51, -19.64, -3.25], ["Ta", -4.91, -18.02, -4.92], ["Ta", -3.27, -16.39, -6.55], ["Ta", -1.65, -14.75, -8.19], ["Ta", -1.64, -18.03, -4.92], ["Ta", -14.75, -14.74, -4.93], ["Ta", -13.09, -13.11, -6.55], ["Ta", -14.74, -18.02, -1.65], ["Ta", -13.12, -16.38, -3.29], ["Ta", -11.47, -14.75, -4.91], ["Ta", -9.85, -13.16, -6.58], ["Ta", -8.19, -11.48, -8.18], ["Ta", -6.55, -9.84, -9.82], ["Ta", -4.92, -8.2, -11.46], ["Ta", -13.12, -19.65, 0.0], ["Ta", -11.52, -18.06, -1.68], ["Ta", -9.83, -16.38, -3.3], ["Ta", -8.19, -14.74, -4.91], ["Ta", -6.52, -13.15, -6.6], ["Ta", -4.92, -11.47, -8.2], ["Ta", -3.28, -9.84, -9.84], ["Ta", -8.15, -18.06, -1.69], ["Ta", -6.55, -16.38, -3.29], ["Ta", -4.91, -14.76, -4.92], ["Ta", -3.29, -13.11, -6.55], ["Ta", -1.63, -11.46, -8.18], ["Ta", -4.91, -18.0, -1.63], ["Ta", -3.28, -16.38, -3.29], ["Ta", -1.66, -14.74, -4.92], ["Ta", 0.0, -16.38, -3.29], ["Ta", -16.38, -9.83, -6.56], ["Ta", -14.77, -8.15, -8.16], ["Ta", -14.75, -11.46, -4.94], ["Ta", -13.08, -9.83, -6.55], ["Ta", -11.43, -8.13, -8.15], ["Ta", -14.74, -14.74, -1.64], ["Ta", -13.12, -13.09, -3.29], ["Ta", -11.47, -11.47, -4.93], ["Ta", -9.87, -9.8, -6.61], ["Ta", -8.19, -8.19, -8.19], ["Ta", -6.56, -6.56, -9.83], ["Ta", -13.11, -16.38, -0.01], ["Ta", -11.52, -14.71, -1.67], ["Ta", -9.87, -13.15, -3.24], ["Ta", -6.51, -9.79, -6.59], ["Ta", -4.91, -8.19, -8.2], ["Ta", -3.28, -6.56, -9.83], ["Ta", -11.51, -18.06, 1.67], ["Ta", -8.16, -14.72, -1.7], ["Ta", -6.5, -13.13, -3.25], ["Ta", -4.91, -11.47, -4.93], ["Ta", -3.28, -9.83, -6.55], ["Ta", -16.38, -9.83, -3.28], ["Ta", -8.15, -18.05, 1.67], ["Ta", -6.55, -16.37, 0.01], ["Ta", -4.91, -14.76, -1.63], ["Ta", -3.28, -13.1, -3.27], ["Ta", -1.63, -11.47, -4.92], ["Ta", -3.27, -16.37, 0.0], ["Ta", -1.64, -14.75, -1.65], ["Ta", 0.0, -13.1, -3.28], ["Ta", 0.0, -16.38, 0.0], ["Ta", -14.74, -8.19, -4.93], ["Ta", -13.11, -6.55, -6.56], ["Ta", -14.75, -11.47, -1.65], ["Ta", -13.1, -9.84, -3.27], ["Ta", -11.47, -8.19, -4.92], ["Ta", -9.82, -6.55, -6.54], ["Ta", -13.11, -13.1, -0.01], ["Ta", -11.47, -11.48, -1.64], ["Ta", -9.88, -9.8, -3.25], ["Ta", -8.18, -8.19, -4.91], ["Ta", -6.55, -6.56, -6.55], ["Ta", -4.92, -4.92, -8.19], ["Ta", -13.11, -16.38, 3.27], ["Ta", -11.51, -14.7, 1.67], ["Ta", -9.82, -13.09, -0.01], ["Ta", -8.2, -11.48, -1.64], ["Ta", -6.51, -9.81, -3.23], ["Ta", -4.91, -8.19, -4.92], ["Ta", -3.28, -6.55, -6.56], ["Ta", -9.84, -16.37, 3.27], ["Ta", -8.14, -14.7, 1.67], ["Ta", -6.6, -13.14, -0.05], ["Ta", -4.91, -11.47, -1.65], ["Ta", -3.28, -9.84, -3.28], ["Ta", -1.65, -8.2, -4.93], ["Ta", -6.55, -16.37, 3.27], ["Ta", -4.92, -14.75, 1.62], ["Ta", -3.23, -13.14, -0.04], ["Ta", -1.64, -11.47, -1.65], ["Ta", -14.74, -11.46, 1.63], ["Ta", -1.64, -14.74, 1.64], ["Ta", -0.01, -13.1, 0.0], ["Ta", 1.62, -14.73, 1.62], ["Ta", -16.39, -6.57, -3.27], ["Ta", -14.73, -8.19, -1.64], ["Ta", -13.1, -6.55, -3.3], ["Ta", -13.11, -9.83, 0.0], ["Ta", -11.48, -8.19, -1.63], ["Ta", -9.81, -6.58, -3.27], ["Ta", -8.2, -4.91, -4.92], ["Ta", -13.12, -13.1, 3.28], ["Ta", -11.48, -11.47, 1.63], ["Ta", -9.81, -9.83, -0.02], ["Ta", -8.2, -8.19, -1.65], ["Ta", -6.56, -6.56, -3.29], ["Ta", -4.91, -4.91, -4.91], ["Ta", -11.47, -14.74, 4.89], ["Ta", -9.82, -13.1, 3.26], ["Ta", -8.2, -11.47, 1.64], ["Ta", -6.59, -9.79, -0.05], ["Ta", -4.91, -8.18, -1.63], ["Ta", -3.27, -6.55, -3.28], ["Ta", -1.63, -4.91, -4.91], ["Ta", -9.83, -16.37, 6.55], ["Ta", -8.21, -14.75, 4.91], ["Ta", -6.58, -13.13, 3.33], ["Ta", -3.24, -9.8, -0.04], ["Ta", -1.63, -8.19, -1.65], ["Ta", -4.92, -14.75, 4.91], ["Ta", -3.25, -13.15, 3.33], ["Ta", -1.64, -11.47, 1.64], ["Ta", 0.0, -9.82, -0.01], ["Ta", -1.63, -14.76, 4.92], ["Ta", -0.01, -13.11, 3.27], ["Ta", -13.09, -13.11, 6.55], ["Ta", -14.74, -4.92, -1.64], ["Ta", -14.79, -8.23, 1.6], ["Ta", -13.12, -6.57, -0.01], ["Ta", -11.48, -4.92, -1.65], ["Ta", -13.11, -9.83, 3.26], ["Ta", -11.42, -8.22, 1.59], ["Ta", -9.83, -6.55, -0.01], ["Ta", -8.18, -4.92, -1.63], ["Ta", -6.55, -3.27, -3.27], ["Ta", -11.47, -11.46, 4.9], ["Ta", -9.82, -9.84, 3.27], ["Ta", -8.2, -8.19, 1.64], ["Ta", -6.54, -6.56, -0.01], ["Ta", -4.92, -4.93, -1.66], ["Ta", -3.27, -3.28, -3.28], ["Ta", -11.47, -14.75, 8.19], ["Ta", -9.84, -13.08, 6.53], ["Ta", -8.21, -11.45, 4.9], ["Ta", -6.59, -9.79, 3.31], ["Ta", -4.92, -8.19, 1.63], ["Ta", -3.27, -6.56, 0.0], ["Ta", -1.64, -4.91, -1.64], ["Ta", -8.24, -14.71, 8.15], ["Ta", -6.6, -13.07, 6.51], ["Ta", -4.92, -11.47, 4.92], ["Ta", -3.24, -9.79, 3.31], ["Ta", -1.65, -8.2, 1.64], ["Ta", -0.04, -6.59, 0.03], ["Ta", -3.25, -13.06, 6.5], ["Ta", -1.63, -11.46, 4.91], ["Ta", -0.01, -9.83, 3.27], ["Ta", -0.01, -13.11, 6.55], ["Ta", 1.64, -11.47, 4.91], ["Ta", -14.78, -4.87, 1.59], ["Ta", -11.46, -4.9, 1.54], ["Ta", -9.85, -3.3, -0.06], ["Ta", -13.1, -9.83, 6.54], ["Ta", -11.43, -8.21, 4.93], ["Ta", -9.83, -6.54, 3.26], ["Ta", -8.16, -4.97, 1.61], ["Ta", -6.53, -3.33, -0.02], ["Ta", -11.48, -11.46, 8.18], ["Ta", -9.82, -9.83, 6.56], ["Ta", -8.22, -8.18, 4.91], ["Ta", -6.53, -6.56, 3.28], ["Ta", -4.92, -4.91, 1.63], ["Ta", -3.28, -3.28, 0.0], ["Ta", -1.66, -1.64, -1.64], ["Ta", -9.84, -13.1, 9.81], ["Ta", -8.2, -11.47, 8.19], ["Ta", -6.56, -9.84, 6.53], ["Ta", -4.92, -8.2, 4.91], ["Ta", -3.28, -6.56, 3.28], ["Ta", -1.64, -4.91, 1.64], ["Ta", -0.02, -3.23, 0.03], ["Ta", -1.62, -8.19, 4.91], ["Ta", 0.01, -6.54, 3.25], ["Ta", -13.09, -3.27, 3.27], ["Ta", -13.11, -6.56, 6.55], ["Ta", -11.47, -4.91, 5.0], ["Ta", -8.15, -4.95, 4.94], ["Ta", -6.5, -3.32, 3.33], ["Ta", -4.91, -1.64, 1.64], ["Ta", -14.74, -1.65, 4.91]]}, "run_times": ["relaxations with the learned potential PET-MAD, and not DFT, 4 runs (200 atoms): 58 to 104 s each on 4 vCPUs (AMD EPYC).", "PBEsol relaxation, in VASP, 8 runs (200 atoms): 259 to 10,130 s each on 32 vCPUs (AMD EPYC, Intel Xeon).", "r²SCAN single point with optical matrix elements, in VASP, 6 runs (200 atoms): 3,469 to 4,489 s each on 32 vCPUs (AMD EPYC, Intel Xeon).", "PBEsol single point with optical matrix elements, in VASP, 6 runs (200 atoms): 925 to 2,885 s each on 32 vCPUs (AMD EPYC, Intel Xeon).", "LDA single point with optical matrix elements, in VASP, 6 runs (200 atoms): 1,363 to 2,412 s each on 32 vCPUs (AMD EPYC, Intel Xeon)."]}